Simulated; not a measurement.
{"formula": "BaCuSF", "space_group": "P4/nmm", "property": "the gap and the moments in a hybrid functional", "method": {"name": "a hybrid functional, starting from the crystal as relaxed in r²SCAN", "program": "dft", "settings": {"hybrid": "r2SCAN0"}, "run_in": "r²SCAN0", "as_run": ["The DFT code calculated the crystal as relaxed in r²SCAN, with no atom moved, in r²SCAN0, which has 25% exact exchange at every range, with the rest of exchange and correlation from r²SCAN."], "in_general": "Bands and any moments are made self-consistent in the hybrid from the ground state's magnetic order, with atoms held and without spin–orbit coupling. The less a crystal screens, the more exact exchange it needs. In our tests against 125 nonmagnetic solids' measured gaps, HSE06 was mostly nearer where PBE0 gave under 5 eV, which averaged 0.5 too wide. PBE0 was nearer above. Beyond 6.5 eV both fell short. The DFT code gives the levels and the moments, and our own scripts find the band edges among them."}, "notes": ["The DFT code calculated the crystal as relaxed in r²SCAN, with no atom moved, in r²SCAN0, which has 25% exact exchange at every range, with the rest of exchange and correlation from r²SCAN."], "values": {"band_gap_by_r²SCAN0_in_eV": 3.69}, "structure": {"origin_choice": 2, "cell": {"a": 4.092, "c": 9.071}, "sites": [["Ba", "2c", 0.25, 0.25, 0.3209], ["Cu", "2a", 0.75, 0.25, 0], ["S", "2c", 0.25, 0.25, 0.8568], ["F", "2b", 0.75, 0.25, 0.5]], "relaxed_in": "r²SCAN", "starting_structure": "a calculated one from the Materials Project"}, "notes_on_the_results": {"notes": ["Band gap (r²SCAN0): 3.69 eV, direct, at Γ. r²SCAN's own gap is 1.86 eV, and direct."]}, "run_times": {"this_calculation": ["r²SCAN0 single point (8 atoms, 64 k-points): 15 s on 16 vCPUs (Intel Xeon)."]}}